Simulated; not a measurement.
{"formula": "Cu2ZnSiS4", "space_group": "Pmn2_1", "property": "barrier to an ion's migration", "of": {"ion": "Cu", "charge": 1, "mechanism": "interstitial", "path": "the easiest"}, "method": {"name": "r²SCAN in a supercell, on paths from nudged elastic bands in the learned potential PET-MAD", "program": "The DFT code, with UPET 0.3.1 and ASE 3.30 for the paths", "known_error": "For insulators' own interstitials we have compared only four barriers with measurements, and plain r²SCAN was 0.2 to 0.4 eV too low for F in three fluorites, and 0.06 for Ag in AgBr."}, "notes": ["The barrier is the least energy, above the lowest form of one isolated interstitial, at which the hops that were found join into an endless path. The energy to make the interstitial, its binding to other defects, and zero-point motion are left out.", "The supercell has 64 atoms and repeats every 11.5 Å, with the crystal's lattice held. The interstitial is made by adding Cu⁺, against a uniform background charge, so no polaron goes with it.", "The potential's own values, the hops' lengths, the neighbours at the saddle and the size corrections come from structures that the learned potential PET-MAD relaxed and DFT didn't. The potential was trained on r²SCAN, and has no notion of charge.", "Each energy has its own size correction, for the strain between the defect and its periodic copies, which the potential finds in a cell of 256 atoms.", "Fixed settings of the search for hops, unless a run says otherwise: BFGS relaxes the defect's forms to 0.015 eV/Å or for 150 steps, whichever comes first. A band starts with 5 to 9 images between its ends, and has springs of 1 eV/Å² and the improved tangent. FIRE moves it to 0.3 eV/Å or for 25 steps, and then, with its top image climbing and looser limits for the others, to 0.04 eV/Å or for 80 steps. A band that passes a resting place is split there. A top image that hasn't settled is then moved on its own, by BFGS. A hop is given up if its ends relax to other places, if over 0.12 eV/Å is left on its top image, or if an atom jumps over 2.2 Å between images. In a larger cell BFGS relaxes each form and saddle to 0.01 eV/Å or for 110 steps, with a saddle kept from moving along its band. Any band still running 120 minutes into the search is stopped, and so is any relaxation at 180 minutes.", "Fixed settings of DFT's correction of a hop: it takes up to 10 quasi-Newton steps, which start from the potential's force constants and move no atom over 0.2 Å. They end once the next is predicted to change the energy by under 0.02 eV, or 0.06 after the last that is allowed, and that change is added. A saddle whose first forces reach 0.15 eV/Å (rms) is also tested by a step off it, if any step is left.", "The remaining notes are on the crystal's structure and ground state.", "r²SCAN puts Cu's and Ag's filled d levels too high, so such a compound's gap is typically 0.6 to 1.1 eV too narrow, and can close."], "caution": "Some of these results are doubtful; see the notes after them.", "structure": {"cell": {"a": 7.311, "b": 6.411, "c": 6.116}, "sites": [["Cu", "4b", 0.248, 0.1718, 0], ["Zn", "2a", 0, 0.3482, 0.4907], ["Si", "2a", 0, 0.6703, 0.9897], ["S", "2a", 0, 0.3554, 0.8739], ["S", "2a", 0, 0.6803, 0.3405], ["S", "4b", 0.2371, 0.8341, 0.8712]], "relaxed_in": "r²SCAN", "starting_structure": "a measured one from the Crystallography Open Database"}, "values": {"barrier_eV": 0.14, "path_crosses_the_crystal": "in the ac plane", "hops_calculated_in_DFT": [{"between": "form D and form C", "length_Å": 1.52, "saddle_above_the_lowest_form_eV": 0.09}, {"between": "form B and form C", "length_Å": 1.07, "saddle_above_the_lowest_form_eV": 0.09}, {"between": "form A and form C", "length_Å": 2.61, "saddle_above_the_lowest_form_eV": 0.11}, {"between": "form D and form B", "atoms_move_by_Å": [1.68, 1.56], "saddle_above_the_lowest_form_eV": 0.14}, {"between": "form B and form C", "atoms_move_by_Å": [1.68, 1.62], "saddle_above_the_lowest_form_eV": 0.14}, {"between": "form A and form B", "atoms_move_by_Å": [2.27, 1.07], "saddle_above_the_lowest_form_eV": 0.22}], "energy_above_the_lowest_form_eV": {"form D": 0.0, "form A": 0.0, "form B": 0.04, "form C": 0.08}, "neighbours_of_the_ion_that_moves_farthest": {"at_the_limiting_saddle": "3 S at 2.20 to 2.30 Å, 2 more S at 3.11 to 3.20 Å and 2 Zn at 3.21 to 3.75 Å", "nearest_other_atom_there": "Cu at 2.41 Å", "nearest_S_there_had_they_not_moved": "2.04 to 2.21 Å", "nearest_S_when_it_is_on_its_lattice_site": "4 at 2.27 to 2.30 Å"}, "size_correction_in_the_barrier_eV": -0.02, "by_the_learned_potential_alone": {"barrier_eV": 0.16, "energies_along_the_limiting_hop_without_size_correction_eV": [0.09, 0.17, 0.15, 0.18, 0.14, 0.08, 0.01], "limiting_hop_bows_by_Å": 0.2}}, "ground_state": {"method": "r²SCAN", "program": "dft", "energy_above_hull_meV_per_atom": 0, "magnetic_order": "none"}, "notes_on_the_results": {"notes": ["As the potential relaxes it, without DFT, the interstitial can rest in several forms. Form A is at (0.24, 0.49, 0.30), with 3 S at 2.22 to 2.29 Å and 2 Zn at 2.51 to 2.94 Å. Form B, which is 0.01 eV higher, is a pair of Cu atoms 2.41 Å apart, in place of one on a site of Cu. Form C, which is 0.05 eV higher, is at (0.19, 0.12, 0.71), with 3 S at 2.22 to 2.36 Å and 1 Zn at 2.60 Å. Form D, which is 0.08 eV higher, is at (0.00, 0.02, 0.73), with 3 S at 2.35 to 2.39 Å and 1 Zn at 2.70 Å.", "For the lowest interstitial, the limiting saddle, 2 of the other forms and 2 of the other saddles, DFT's energy is that of a structure which the potential relaxed and DFT didn't, since DFT's forces on it were already small.", "On the potential's interstitial and saddle, r²SCAN found forces of 0.05 eV/Å (rms), so small that the energy to be gained by relaxing was only estimated.", "Joining hops into one network in all three directions takes 0.27 eV, by a calculation that rests partly on structures which only the potential relaxed.", "In the supercell the potential has 0.17 eV for the saddle that limits its own easiest path, and on the same structures, with no atom moved, a second potential, PET-OMat, has 0.16 eV.", "The search follows a limited number of forms and hops, and can miss a lower path. Of 40 candidate hops, 21 were followed to a saddle, and 7 of those proved to be several hops in a row."]}, "run_times": {"this_property": ["The learned potential PET-MAD, relaxations and nudged elastic bands for an interstitial's hops (65 atoms, at least 21 paths, minima and saddles relaxed again with 257 atoms): 25 min on 16 vCPUs (AMD EPYC).", "The learned potential PET-MAD, finite-difference Hessian to precondition DFT's steps, 10 runs (65 atoms): 42 to 52 s each on 4 vCPUs (Intel Xeon), summing to 8.1 min.", "r²SCAN single point, 14 runs (65 atoms, 1 k-point, charged cell): 31 to 96 s each on 4 vCPUs (AMD EPYC), summing to 19 min.", "Together these used 8.5 vCPU-hours."]}}